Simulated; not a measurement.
{"material": "amorphous Zr₀.₈Si₀.₂O₂ on InP", "family": "amorphous insulators on silicon, germanium and other cubic channels", "design": {"channel": "InP", "host": "Zr", "guest": "Si", "share": 0.2, "nitrogen": 0}, "what": "one periodic stack of amorphous Zr₀.₈Si₀.₂O₂ and InP(001), with two interfaces", "formula": "In48Zr36O102P40Si9", "method": "A stack is periodic, with two abrupt interfaces on InP(001), and has no native oxide, interlayer, hydrogen or fixed charge. Both of the channel's faces end in In. The insulator has just enough extra anions to take the electrons of the faces' cut bonds. The insulator was melted and quenched between the faces by the learned potential PET-MAD, with every mass set to 25 u, under restraints that keep the channel whole, its back bonds free of anions, the anions apart and the film unpolarised. Then r²SCAN relaxed it for up to about eight steps at one k-point, with the channel's inner planes held, and lined up the two sides by the potentials at their atoms. The insulator's edges are medians over 6 cells of the glass alone, which PET-MAD quenched and r²SCAN relaxed. They are from PBE0 with 1/ε∞ of exact exchange, in one snapshot of PET-MAD's zero-point and 300 K vibrations. The channel's edges are HSE06's at r²SCAN's lattice, with the valence edge raised as spin–orbit coupling raises r²SCAN's. The code is our DFT code, but for the channel's lattice and spin–orbit shift and the glass's ε∞, which are VASP's.", "check_against_measurements": {"summary": "This method failed its check, against internal photoemission from one group on 12 channels and photoemission from seven groups on silicon. Between channels, a change in the insulator's conduction edge over the channel's valence edge was 0.68 eV off (root mean square), where 0.5 was allowed and predicting no change gives 0.70. A change of insulator was 0.69 eV off for electrons, against 0.64, and 0.87 for holes, against 0.92. Without silica, both were about twice as far off as predicting no change. Against internal photoemission, the conduction edges of insulators other than silica lay 0.5 eV too low on silicon, on average, and 0.5 eV too high on germanium. Barriers for holes were 0.7 eV too high on average, and Al₂O₃'s and HfO₂'s on silicon 0.9 to 2.3 eV too high. Nine of the alloy channels weren't compared, SiGe among them. The channel's gap, which the barrier for electrons subtracts, is unchecked, as are the density, the permittivity and the bonds.", "properties": {}}, "caveats": ["The potential feels no long-range field, and it sets where the ions near the interface end up, and so the interface's dipole. Melting eight pairs again in r²SCAN moved their mean barriers by up to 0.7 eV, and the standard errors leave that out.", "A stack has a gap if r²SCAN gives it over 0.3 eV at its one k-point. The others are averaged in, and the mean is unsound if they are the majority.", "By our own rule, a cell is partly crystallised if its cations' strongest Bragg peak is over half a perfect crystal's. Glassy ones have 0.15 to 0.4 of it, and some lie between.", "The hybrid's gaps of these glasses can miss those of real films by about 2 eV either way. Silica's is 9.9 eV against a measured 8.9 (Afanas'ev and Stesmans, 2000)."], "this_stack": {"electron_barrier_ev": 2.323, "hole_barrier_ev": 2.448, "r2scan_gap_at_one_k_point_ev": 1.742}, "mean_of_all_stacks": {"electron_barrier_ev": 2.471, "hole_barrier_ev": 2.301, "percent_with_a_gap": 100.0}, "partly_crystallised": false, "strongest_bragg_peak_of_the_cations": 0.158, "mean_atom_of_the_channel_faces": {"bonds_to_insulator_anions": 2.438, "bonds_to_insulator_cations": 0.062, "bonds_along_the_face": 0.125, "share_with_under_four_bonds": 0.0}, "largest_force_left_ev_angstrom": 0.11, "quench_ps": 13.8, "structure_from_learned_potential": {"lattice_angstrom": [[11.81, 0.0, 0.0], [0.0, 11.81, 0.0], [0.0, 0.0, 30.944]], "sites_fractional": [["In", 0.0081, 0.0106, 0.4745], ["In", 0.2358, 0.2281, 0.4715], ["In", 0.0119, 0.4898, 0.481], ["In", 0.2435, 0.7189, 0.4824], ["In", 0.5433, 0.0528, 0.4996], ["In", 0.7788, 0.2716, 0.466], ["In", 0.5389, 0.5149, 0.4839], ["In", 0.751, 0.7486, 0.4788], ["P", 0.1291, 0.3749, 0.4265], ["P", 0.3884, 0.1197, 0.4321], ["P", 0.1389, 0.8714, 0.4345], ["P", 0.3886, 0.6196, 0.4342], ["P", 0.6267, 0.3817, 0.4263], ["P", 0.8838, 0.1234, 0.423], ["P", 0.6221, 0.8914, 0.4406], ["P", 0.8911, 0.6323, 0.4324], ["In", 0.0057, 0.2546, 0.3784], ["In", 0.2578, 0.0011, 0.3837], ["In", 0.007, 0.7572, 0.3832], ["In", 0.2584, 0.5039, 0.3825], ["In", 0.4984, 0.2515, 0.3822], ["In", 0.7452, 0.9967, 0.3828], ["In", 0.5016, 0.7567, 0.3858], ["In", 0.7587, 0.5098, 0.3832], ["P", 0.125, 0.125, 0.3339], ["P", 0.375, 0.375, 0.3339], ["P", 0.125, 0.625, 0.3339], ["P", 0.375, 0.875, 0.3339], ["P", 0.625, 0.125, 0.3339], ["P", 0.875, 0.375, 0.3339], ["P", 0.625, 0.625, 0.3339], ["P", 0.875, 0.875, 0.3339], ["In", 0.0, 0.0, 0.2862], ["In", 0.25, 0.25, 0.2862], ["In", 0.0, 0.5, 0.2862], ["In", 0.25, 0.75, 0.2862], ["In", 0.5, 0.0, 0.2862], ["In", 0.75, 0.25, 0.2862], ["In", 0.5, 0.5, 0.2862], ["In", 0.75, 0.75, 0.2862], ["P", 0.125, 0.375, 0.2385], ["P", 0.375, 0.125, 0.2385], ["P", 0.125, 0.875, 0.2385], ["P", 0.375, 0.625, 0.2385], ["P", 0.625, 0.375, 0.2385], ["P", 0.875, 0.125, 0.2385], ["P", 0.625, 0.875, 0.2385], ["P", 0.875, 0.625, 0.2385], ["In", 0.0, 0.25, 0.1908], ["In", 0.25, 0.0, 0.1908], ["In", 0.0, 0.75, 0.1908], ["In", 0.25, 0.5, 0.1908], ["In", 0.5, 0.25, 0.1908], ["In", 0.75, 0.0, 0.1908], ["In", 0.5, 0.75, 0.1908], ["In", 0.75, 0.5, 0.1908], ["P", 0.125, 0.125, 0.1431], ["P", 0.375, 0.375, 0.1431], ["P", 0.125, 0.625, 0.1431], ["P", 0.375, 0.875, 0.1431], ["P", 0.625, 0.125, 0.1431], ["P", 0.875, 0.375, 0.1431], ["P", 0.625, 0.625, 0.1431], ["P", 0.875, 0.875, 0.1431], ["In", 0.9971, 0.0037, 0.0955], ["In", 0.2516, 0.2477, 0.0942], ["In", 0.0055, 0.4999, 0.0918], ["In", 0.2613, 0.7338, 0.0955], ["In", 0.506, 0.9957, 0.0961], ["In", 0.7585, 0.2424, 0.0979], ["In", 0.5071, 0.4939, 0.0951], ["In", 0.7481, 0.7495, 0.0927], ["P", 0.134, 0.3728, 0.0414], ["P", 0.3784, 0.1154, 0.049], ["P", 0.1194, 0.8597, 0.0553], ["P", 0.3968, 0.624, 0.0452], ["P", 0.6309, 0.3572, 0.051], ["P", 0.8697, 0.1219, 0.0465], ["P", 0.6235, 0.8757, 0.0427], ["P", 0.873, 0.6249, 0.0406], ["In", 0.9868, 0.2546, 0.9997], ["In", 0.2679, 0.9556, 0.0116], ["In", 0.9823, 0.7783, 0.9986], ["In", 0.3031, 0.4702, 0.0011], ["In", 0.5287, 0.2115, 0.0012], ["In", 0.7408, 0.9965, 0.9902], ["In", 0.476, 0.7901, 0.9897], ["In", 0.7581, 0.4689, 0.0025], ["O", 0.5208, 0.7571, 0.6058], ["Si", 0.3054, 0.968, 0.7352], ["Zr", 0.1827, 0.5069, 0.8905], ["O", 0.6553, 0.1349, 0.9615], ["Zr", 0.6846, 0.7513, 0.606], ["Zr", 0.2109, 0.7564, 0.9249], ["Zr", 0.8343, 0.7597, 0.7254], ["O", 0.678, 0.608, 0.5078], ["O", 0.6475, 0.4917, 0.9526], ["O", 0.0144, 0.2213, 0.5902], ["O", 0.9104, 0.9541, 0.8762], ["O", 0.5216, 0.937, 0.87], ["Zr", 0.9172, 0.1033, 0.8414], ["O", 0.7671, 0.5044, 0.7175], ["O", 0.9228, 0.881, 0.5079], ["O", 0.0679, 0.1546, 0.7512], ["Si", 0.641, 0.024, 0.6224], ["Zr", 0.9563, 0.4804, 0.7214], ["Zr", 0.1951, 0.9724, 0.831], ["O", 0.9024, 0.1019, 0.6865], ["O", 0.5475, 0.7326, 0.8295], ["Zr", 0.926, 0.829, 0.8278], ["Zr", 0.8083, 0.5801, 0.8362], ["Zr", 0.9517, 0.6492, 0.6283], ["O", 0.6761, 0.8201, 0.7189], ["O", 0.9335, 0.5277, 0.8734], ["Zr", 0.9514, 0.0261, 0.743], ["Zr", 0.5061, 0.5318, 0.8238], ["Zr", 0.2737, 0.4583, 0.7672], ["O", 0.9038, 0.9357, 0.9777], ["O", 0.2605, 0.2068, 0.9362], ["O", 0.5379, 0.173, 0.839], ["O", 0.5161, 0.4309, 0.8834], ["O", 0.3207, 0.7754, 0.5363], ["O", 0.0692, 0.0049, 0.6347], ["O", 0.912, 0.324, 0.6942], ["Zr", 0.3879, 0.5444, 0.6597], ["O", 0.9687, 0.2593, 0.8589], ["O", 0.8658, 0.4514, 0.7851], ["O", 0.256, 0.275, 0.7631], ["O", 0.3076, 0.0549, 0.6961], ["O", 0.2967, 0.111, 0.8552], ["Zr", 0.2242, 0.6871, 0.8117], ["Zr", 0.1677, 0.73, 0.6969], ["O", 0.8611, 0.8891, 0.7722], ["O", 0.9123, 0.8188, 0.5976], ["O", 0.985, 0.4884, 0.6539], ["O", 0.3056, 0.5846, 0.5986], ["O", 0.9131, 0.577, 0.5712], ["Zr", 0.6568, 0.1399, 0.7903], ["O", 0.6746, 0.1714, 0.507], ["O", 0.3197, 0.7006, 0.6709], ["O", 0.6109, 0.9711, 0.7875], ["Zr", 0.7772, 0.4854, 0.5493], ["Zr", 0.2339, 0.4662, 0.5549], ["Si", 0.7423, 0.4325, 0.7624], ["O", 0.847, 0.4225, 0.4939], ["O", 0.2847, 0.2947, 0.5318], ["O", 0.4175, 0.9629, 0.9663], ["O", 0.0988, 0.3934, 0.7403], ["O", 0.5407, 0.0153, 0.6568], ["O", 0.7437, 0.4002, 0.8814], ["O", 0.0799, 0.3805, 0.9166], ["O", 0.7204, 0.9112, 0.6328], ["Zr", 0.2317, 0.0454, 0.639], ["Si", 0.6408, 0.4745, 0.9024], ["Zr", 0.3273, 0.045, 0.921], ["O", 0.379, 0.5993, 0.7923], ["Zr", 0.0501, 0.3275, 0.6391], ["O", 0.745, 0.1214, 0.8561], ["O", 0.4683, 0.1632, 0.9193], ["O", 0.93, 0.883, 0.6954], ["O", 0.2972, 0.7808, 0.9785], ["Si", 0.8638, 0.8843, 0.5546], ["O", 0.6899, 0.9348, 0.9224], ["O", 0.8608, 0.0152, 0.5726], ["O", 0.2636, 0.3413, 0.8686], ["O", 0.8472, 0.1175, 0.7818], ["O", 0.9787, 0.6519, 0.7088], ["O", 0.2771, 0.6597, 0.8748], ["O", 0.0886, 0.0717, 0.874], ["Zr", 0.6617, 0.5041, 0.6591], ["O", 0.3107, 0.8406, 0.8117], ["O", 0.5367, 0.5757, 0.6883], ["O", 0.4977, 0.1548, 0.759], ["O", 0.2517, 0.9073, 0.8892], ["O", 0.0301, 0.986, 0.804], ["O", 0.4295, 0.9036, 0.7413], ["O", 0.2844, 0.1631, 0.5998], ["Zr", 0.5862, 0.959, 0.717], ["O", 0.7866, 0.3336, 0.5807], ["Zr", 0.4804, 0.8732, 0.8105], ["O", 0.101, 0.144, 0.5089], ["O", 0.7933, 0.6893, 0.6592], ["O", 0.102, 0.7152, 0.6381], ["Zr", 0.9097, 0.3777, 0.9018], ["O", 0.2903, 0.0425, 0.7798], ["O", 0.2917, 0.9034, 0.6189], ["O", 0.6511, 0.591, 0.873], ["O", 0.0556, 0.8212, 0.9385], ["O", 0.6912, 0.0925, 0.723], ["O", 0.6953, 0.5776, 0.6006], ["O", 0.6195, 0.0469, 0.5717], ["Si", 0.1409, 0.2578, 0.733], ["O", 0.178, 0.0131, 0.9579], ["Zr", 0.6131, 0.0797, 0.8971], ["Zr", 0.0179, 0.9917, 0.9321], ["O", 0.8692, 0.6816, 0.7886], ["Zr", 0.3906, 0.202, 0.8016], ["O", 0.708, 0.3016, 0.7561], ["O", 0.1752, 0.5191, 0.8222], ["O", 0.1504, 0.2416, 0.6805], ["O", 0.8763, 0.3723, 0.9668], ["O", 0.3084, 0.4738, 0.9337], ["Zr", 0.9089, 0.9808, 0.6397], ["O", 0.6109, 0.4163, 0.5388], ["O", 0.4101, 0.4743, 0.5371], ["O", 0.6699, 0.34, 0.6656], ["Si", 0.0228, 0.237, 0.5376], ["O", 0.469, 0.2761, 0.5769], ["O", 0.7415, 0.8188, 0.5467], ["O", 0.4254, 0.3438, 0.9794], ["O", 0.1586, 0.5736, 0.5109], ["O", 0.506, 0.4631, 0.6175], ["O", 0.1719, 0.4054, 0.6092], ["O", 0.8963, 0.2025, 0.5202], ["O", 0.7359, 0.1276, 0.6321], ["Zr", 0.1408, 0.2321, 0.8917], ["Zr", 0.7627, 0.1738, 0.5637], ["O", 0.8017, 0.746, 0.8643], ["O", 0.5553, 0.7303, 0.9362], ["O", 0.199, 0.8798, 0.7281], ["Zr", 0.3897, 0.3243, 0.9161], ["O", 0.6579, 0.5063, 0.7937], ["O", 0.1269, 0.6124, 0.9352], ["O", 0.0689, 0.3653, 0.5285], ["O", 0.3974, 0.0979, 0.5301], ["O", 0.316, 0.4585, 0.7054], ["O", 0.1902, 0.6284, 0.7489], ["O", 0.0918, 0.7866, 0.8328], ["Si", 0.3613, 0.2024, 0.56], ["Zr", 0.3488, 0.7582, 0.5969], ["Zr", 0.6363, 0.7922, 0.8893], ["O", 0.0033, 0.1681, 0.9411], ["Zr", 0.7677, 0.2259, 0.6917], ["Si", 0.5007, 0.4083, 0.5693], ["O", 0.4224, 0.3886, 0.8005]]}, "structure_after_r2scan": {"lattice_angstrom": [[11.81, 0.0, 0.0], [0.0, 11.81, 0.0], [0.0, 0.0, 30.944]], "sites_fractional": [["In", 0.0085, 0.011, 0.4736], ["In", 0.2341, 0.2254, 0.4704], ["In", 0.0031, 0.4911, 0.4792], ["In", 0.2358, 0.7253, 0.4843], ["In", 0.5349, 0.0491, 0.4991], ["In", 0.7744, 0.2762, 0.4678], ["In", 0.5317, 0.5197, 0.4826], ["In", 0.7444, 0.7419, 0.4798], ["P", 0.1268, 0.3747, 0.4271], ["P", 0.3908, 0.1222, 0.4316], ["P", 0.1391, 0.8744, 0.4331], ["P", 0.3828, 0.6263, 0.4351], ["P", 0.6253, 0.3863, 0.4267], ["P", 0.8796, 0.1256, 0.4248], ["P", 0.6205, 0.8887, 0.4408], ["P", 0.8861, 0.6336, 0.4324], ["In", 0.0036, 0.2521, 0.3789], ["In", 0.2594, 0.0027, 0.3831], ["In", 0.0066, 0.758, 0.3831], ["In", 0.2577, 0.5042, 0.3829], ["In", 0.5005, 0.2537, 0.3817], ["In", 0.7448, 0.9961, 0.3835], ["In", 0.5021, 0.7578, 0.386], ["In", 0.7581, 0.5093, 0.3824], ["P", 0.125, 0.125, 0.3339], ["P", 0.375, 0.375, 0.3339], ["P", 0.125, 0.625, 0.3339], ["P", 0.375, 0.875, 0.3339], ["P", 0.625, 0.125, 0.3339], ["P", 0.875, 0.375, 0.3339], ["P", 0.625, 0.625, 0.3339], ["P", 0.875, 0.875, 0.3339], ["In", 0.0, 0.0, 0.2862], ["In", 0.25, 0.25, 0.2862], ["In", 0.0, 0.5, 0.2862], ["In", 0.25, 0.75, 0.2862], ["In", 0.5, 0.0, 0.2862], ["In", 0.75, 0.25, 0.2862], ["In", 0.5, 0.5, 0.2862], ["In", 0.75, 0.75, 0.2862], ["P", 0.125, 0.375, 0.2385], ["P", 0.375, 0.125, 0.2385], ["P", 0.125, 0.875, 0.2385], ["P", 0.375, 0.625, 0.2385], ["P", 0.625, 0.375, 0.2385], ["P", 0.875, 0.125, 0.2385], ["P", 0.625, 0.875, 0.2385], ["P", 0.875, 0.625, 0.2385], ["In", 0.0, 0.25, 0.1908], ["In", 0.25, 0.0, 0.1908], ["In", 0.0, 0.75, 0.1908], ["In", 0.25, 0.5, 0.1908], ["In", 0.5, 0.25, 0.1908], ["In", 0.75, 0.0, 0.1908], ["In", 0.5, 0.75, 0.1908], ["In", 0.75, 0.5, 0.1908], ["P", 0.125, 0.125, 0.1431], ["P", 0.375, 0.375, 0.1431], ["P", 0.125, 0.625, 0.1431], ["P", 0.375, 0.875, 0.1431], ["P", 0.625, 0.125, 0.1431], ["P", 0.875, 0.375, 0.1431], ["P", 0.625, 0.625, 0.1431], ["P", 0.875, 0.875, 0.1431], ["In", 0.9922, 0.008, 0.0951], ["In", 0.2474, 0.2505, 0.0938], ["In", 0.0004, 0.5021, 0.0917], ["In", 0.256, 0.7385, 0.0956], ["In", 0.5008, 0.9996, 0.0953], ["In", 0.7538, 0.2465, 0.0969], ["In", 0.5022, 0.4983, 0.0948], ["In", 0.7432, 0.7528, 0.0921], ["P", 0.1225, 0.3728, 0.0411], ["P", 0.367, 0.1138, 0.0481], ["P", 0.1064, 0.8567, 0.0549], ["P", 0.3872, 0.6262, 0.0446], ["P", 0.6195, 0.3572, 0.0501], ["P", 0.8591, 0.1206, 0.0453], ["P", 0.6098, 0.873, 0.0415], ["P", 0.8624, 0.6241, 0.0393], ["In", 0.9703, 0.2586, 0.9984], ["In", 0.2508, 0.9536, 0.0104], ["In", 0.9679, 0.7798, 0.9977], ["In", 0.2874, 0.4744, 0.0014], ["In", 0.5124, 0.2151, 1.0], ["In", 0.7219, 0.9965, 0.9889], ["In", 0.4558, 0.7887, 0.9885], ["In", 0.7401, 0.4721, 0.0002], ["O", 0.523, 0.7531, 0.5974], ["Si", 0.2931, 0.9898, 0.7338], ["Zr", 0.1615, 0.5084, 0.8868], ["O", 0.6366, 0.1353, 0.9598], ["Zr", 0.6886, 0.7259, 0.5987], ["Zr", 0.1925, 0.7552, 0.9211], ["Zr", 0.8092, 0.7581, 0.7239], ["O", 0.6618, 0.613, 0.5146], ["O", 0.627, 0.4903, 0.9501], ["O", 0.0209, 0.2255, 0.5901], ["O", 0.8861, 0.9513, 0.8758], ["O", 0.4914, 0.9385, 0.8689], ["Zr", 0.8907, 0.0998, 0.84], ["O", 0.7198, 0.4789, 0.7108], ["O", 0.9472, 0.8777, 0.5098], ["O", 0.0503, 0.1469, 0.7555], ["Si", 0.6338, 0.0027, 0.6175], ["Zr", 0.9185, 0.4617, 0.7181], ["Zr", 0.1736, 0.9834, 0.8302], ["O", 0.8841, 0.0934, 0.6883], ["O", 0.5135, 0.7338, 0.8275], ["Zr", 0.8986, 0.8232, 0.828], ["Zr", 0.775, 0.5765, 0.8327], ["Zr", 0.9364, 0.6508, 0.6357], ["O", 0.6483, 0.8107, 0.7175], ["O", 0.9009, 0.528, 0.8692], ["Zr", 0.9356, 0.0144, 0.7428], ["Zr", 0.4734, 0.537, 0.8226], ["Zr", 0.2459, 0.4579, 0.7662], ["O", 0.884, 0.9347, 0.9759], ["O", 0.2347, 0.2112, 0.9359], ["O", 0.5139, 0.1691, 0.8393], ["O", 0.4876, 0.428, 0.8823], ["O", 0.3057, 0.7885, 0.5388], ["O", 0.0563, 0.0112, 0.637], ["O", 0.8836, 0.3166, 0.6869], ["Zr", 0.3316, 0.5077, 0.651], ["O", 0.9375, 0.2564, 0.8589], ["O", 0.8274, 0.4511, 0.7801], ["O", 0.2315, 0.2777, 0.7639], ["O", 0.3163, 0.0779, 0.6959], ["O", 0.2663, 0.1203, 0.8561], ["Zr", 0.1915, 0.6922, 0.8077], ["Zr", 0.1994, 0.7599, 0.6888], ["O", 0.8371, 0.8862, 0.7713], ["O", 0.9254, 0.8222, 0.5986], ["O", 0.9816, 0.4821, 0.6504], ["O", 0.2933, 0.5868, 0.5885], ["O", 0.8591, 0.6021, 0.5788], ["Zr", 0.6327, 0.1338, 0.789], ["O", 0.6698, 0.1675, 0.5058], ["O", 0.3301, 0.6772, 0.6625], ["O", 0.5783, 0.9676, 0.7853], ["Zr", 0.7572, 0.4785, 0.5536], ["Zr", 0.2253, 0.4595, 0.5503], ["Si", 0.7027, 0.4245, 0.759], ["O", 0.8394, 0.4289, 0.4985], ["O", 0.2664, 0.275, 0.5348], ["O", 0.3958, 0.96, 0.9644], ["O", 0.0591, 0.3829, 0.7432], ["O", 0.5324, 0.9945, 0.6516], ["O", 0.7152, 0.3998, 0.878], ["O", 0.0531, 0.3849, 0.9119], ["O", 0.7148, 0.8929, 0.6246], ["Zr", 0.2203, 0.0355, 0.6444], ["Si", 0.6126, 0.4728, 0.8999], ["Zr", 0.3042, 0.0477, 0.921], ["O", 0.348, 0.5987, 0.7881], ["Zr", 0.0558, 0.3304, 0.6386], ["O", 0.7195, 0.115, 0.8542], ["O", 0.4443, 0.1647, 0.9203], ["O", 0.9123, 0.877, 0.6949], ["O", 0.2775, 0.7743, 0.9749], ["Si", 0.8774, 0.8797, 0.5541], ["O", 0.6619, 0.9333, 0.9209], ["O", 0.861, 0.0123, 0.5703], ["O", 0.2406, 0.3453, 0.8675], ["O", 0.8262, 0.1108, 0.7801], ["O", 0.9227, 0.6281, 0.7071], ["O", 0.2597, 0.6565, 0.8711], ["O", 0.0606, 0.0744, 0.8722], ["Zr", 0.6036, 0.4568, 0.6568], ["O", 0.2755, 0.8463, 0.8085], ["O", 0.4728, 0.5065, 0.6878], ["O", 0.4783, 0.1677, 0.759], ["O", 0.2278, 0.912, 0.887], ["O", 0.0096, 0.9736, 0.8042], ["O", 0.4017, 0.9013, 0.7386], ["O", 0.284, 0.1378, 0.6013], ["Zr", 0.5618, 0.9488, 0.7141], ["O", 0.7677, 0.3246, 0.5826], ["Zr", 0.4471, 0.876, 0.8097], ["O", 0.093, 0.1492, 0.5069], ["O", 0.7789, 0.7022, 0.6555], ["O", 0.0909, 0.7106, 0.6474], ["Zr", 0.8819, 0.3799, 0.8993], ["O", 0.2822, 0.0506, 0.781], ["O", 0.2744, 0.8777, 0.6344], ["O", 0.6178, 0.5887, 0.8699], ["O", 0.0403, 0.8241, 0.9383], ["O", 0.6667, 0.0801, 0.722], ["O", 0.6601, 0.5516, 0.6073], ["O", 0.6116, 0.0375, 0.5676], ["Si", 0.1142, 0.2543, 0.7361], ["O", 0.1591, 0.0151, 0.9575], ["Zr", 0.5882, 0.079, 0.8965], ["Zr", 0.9971, 0.9915, 0.9308], ["O", 0.8364, 0.6809, 0.7874], ["Zr", 0.3726, 0.2103, 0.8023], ["O", 0.6825, 0.29, 0.7551], ["O", 0.1465, 0.5217, 0.8165], ["O", 0.1306, 0.2361, 0.6839], ["O", 0.8572, 0.3737, 0.9648], ["O", 0.2803, 0.4741, 0.934], ["Zr", 0.8952, 0.9767, 0.6389], ["O", 0.5968, 0.4105, 0.5363], ["O", 0.3925, 0.4507, 0.5283], ["O", 0.6276, 0.2942, 0.661], ["Si", 0.0193, 0.24, 0.5376], ["O", 0.4654, 0.2485, 0.5658], ["O", 0.7578, 0.8131, 0.5433], ["O", 0.4069, 0.3476, 0.9793], ["O", 0.1512, 0.5738, 0.5091], ["O", 0.4625, 0.431, 0.6103], ["O", 0.195, 0.4033, 0.6131], ["O", 0.8906, 0.2094, 0.5224], ["O", 0.731, 0.1044, 0.6298], ["Zr", 0.1155, 0.2337, 0.8909], ["Zr", 0.7544, 0.1648, 0.5626], ["O", 0.7685, 0.7436, 0.8625], ["O", 0.5304, 0.7272, 0.9344], ["O", 0.1797, 0.9211, 0.7186], ["Zr", 0.3633, 0.3263, 0.9169], ["O", 0.6209, 0.5006, 0.7905], ["O", 0.1016, 0.6151, 0.9298], ["O", 0.062, 0.3718, 0.5304], ["O", 0.3777, 0.0731, 0.5273], ["O", 0.2436, 0.4686, 0.7031], ["O", 0.1673, 0.677, 0.7441], ["O", 0.0571, 0.7685, 0.8361], ["Si", 0.348, 0.1779, 0.5582], ["Zr", 0.3534, 0.7529, 0.5966], ["Zr", 0.6073, 0.792, 0.8873], ["O", 0.9868, 0.1681, 0.9409], ["Zr", 0.7457, 0.2092, 0.6898], ["Si", 0.4808, 0.3841, 0.5616], ["O", 0.3952, 0.3917, 0.7992]]}, "definitions": "The barrier for holes is the channel's valence edge less the insulator's, and that for electrons is the insulator's conduction edge less the channel's. By our own rule, the glass's valence edge passes over one filled level for every 20 anions, which in oxides usually puts it 0.2 to 0.7 eV under the highest, and with nitrogen can put it further. Its conduction edge passes over up to as many empty levels that are spread over fewer than ten atoms.", "run_times": ["r²SCAN and HSE06 on the channel's crystal in our DFT code (8 atoms): 28 s on 16 vCPUs (AMD EPYC).", "melt, quench and vibrations of the glass with PET-MAD, 6 runs (105 atoms): 1,976 to 2,163 s each on 4 vCPUs (AMD EPYC).", "r²SCAN relaxation of the glass in our DFT code, 6 runs (105 atoms): 172 to 545 s each on 16 vCPUs (AMD EPYC, Intel Xeon).", "levels of the glass in our DFT code, once with HSE06 and twice with dielectric-dependent PBE0, 6 runs (105 atoms): 219 to 463 s each on 16 vCPUs (AMD EPYC, Intel Xeon).", "melt and quench of the insulator on the channel with PET-MAD, 10 runs (235 atoms): 772 to 1,192 s each on 16 vCPUs (AMD EPYC, Intel Xeon).", "r²SCAN relaxation of the stack in our DFT code, 10 runs (235 atoms): 245 to 734 s each on 16 vCPUs (AMD EPYC, Intel Xeon)."]}